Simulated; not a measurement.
{"material": "amorphous BTmO₃ on GaN", "family": "amorphous insulators on GaN and silicon carbide", "design": {"channel": "GaN", "host": "B", "guest": "Tm", "share": 0.5, "nitrogen": 0}, "what": "one cell of amorphous BTmO₃", "formula": "Tm22B22O66", "method": "Quenched from the melt with the learned potential PET-MAD, which also gave the vibrations, and relaxed with its cell in r²SCAN (our DFT code). The gap with vibrations is from one snapshot, so its difference from the gap at rest is noisy. A gap is at Γ. It passes over one filled level for every 20 anions, and up to as many empty ones that are spread over fewer than ten atoms. The optical permittivity is from r²SCAN in VASP.", "check_against_measurements": {"summary": "Barriers for holes were compared with 18 photoemission values from three groups, mostly of simple oxides on GaN. A change of insulator within one group's values was 0.63 eV off, against 1.03 eV for predicting no change, but among the metal oxides alone it was hardly better than predicting no change. Barriers for electrons failed the same check (1.6 eV off, no better than no change), and oxynitrides, the interface's own dipole and the other properties are unchecked.", "properties": {"barrier for holes": {"bar": "missed, with an error in a change of 0.63 eV, where 0.5 was allowed and predicting no change gives 1.03", "least_change_taken_as_resolved": "0.65 eV"}}, "failed": {"barrier for electrons": "an error in a change of 1.63 eV, against a bar of 0.50 and 1.60 for predicting no change"}}, "known_limit": "Against 12 measured cases on GaN and SiC, ten of this method's conduction edges were within about 0.8 eV, as often high as low. MgO's was about 3 eV too low, and that of an oxide of Al and Ti 1.5 eV too high. So a change in the barrier for electrons between insulators was no better than predicting none. Where our DFT code holds a lanthanide's 4f shell in the core, it uses pslibrary's PAW files with an added f projector. That projector was set by agreement with VASP, so a repeat in VASP isn't wholly independent.", "caveats": ["The learned potential treated Tm as Lu. DFT has Tm with its 4f shell in the core, so the edges leave out any 4f levels.", "By our own rule, a cell is partly crystallised if its cations' strongest Bragg peak is over half a perfect crystal's. Glassy ones have 0.15 to 0.4 of it, and some lie between.", "The hybrid's gaps of these glasses can miss those of real films by about 2 eV either way. Silica's is 9.9 eV against a measured 8.9 (Afanas'ev and Stesmans, 2000), and MgO's barriers on GaN are 2.3 eV for holes and 0.1 for electrons, against a measured 1.2 and 2.8 (Supardan and colleagues, 2019)."], "quench_ps": 14.1, "partly_crystallised": false, "density_g_cm3": 6.349, "optical_permittivity_zz": 3.099, "gap_ev": {"r2scan": 5.207, "hse06": 6.329, "dielectric_dependent_pbe0": 7.787, "dielectric_dependent_pbe0_with_vibrations": 7.711}, "cations": {"B": {"anions_around": 3.045, "median_bond_angstrom": 1.371}, "Tm": {"anions_around": 7.273, "median_bond_angstrom": 2.293}}, "largest_force_left_ev_angstrom": 0.052, "structure_from_learned_potential": {"lattice_angstrom": [[10.993, 0.0, 0.0], [0.0, 10.993, 0.0], [0.0, 0.0, 10.993]], "sites_fractional": [["Tm", 0.162, 0.435, 0.4597], ["O", 0.2785, 0.3293, 0.5873], ["O", 0.8522, 0.6599, 0.5276], ["Tm", 0.5581, 0.3802, 0.0726], ["B", 0.9187, 0.9736, 0.7057], ["Tm", 0.2495, 0.723, 0.3902], ["O", 0.6788, 0.8951, 0.9477], ["B", 0.433, 0.8403, 0.1242], ["B", 0.2692, 0.2065, 0.5422], ["O", 0.1703, 0.5901, 0.5858], ["B", 0.5765, 0.5576, 0.8893], ["O", 0.4094, 0.9697, 0.1101], ["Tm", 0.3963, 0.9557, 0.5102], ["B", 0.6356, 0.1743, 0.8749], ["B", 0.761, 0.4803, 0.2057], ["B", 0.7709, 0.2392, 0.202], ["O", 0.6353, 0.2638, 0.485], ["Tm", 0.7588, 0.1161, 0.5809], ["B", 0.3751, 0.82, 0.9043], ["O", 0.6984, 0.1451, 0.2345], ["O", 0.4187, 0.8849, 0.8036], ["O", 0.5305, 0.0121, 0.3671], ["O", 0.7243, 0.523, 0.0979], ["Tm", 0.1021, 0.5196, 0.7763], ["O", 0.867, 0.8006, 0.9789], ["O", 0.6549, 0.7128, 0.6107], ["B", 0.7393, 0.632, 0.565], ["O", 0.5878, 0.7161, 0.3593], ["O", 0.4525, 0.7872, 0.997], ["O", 0.0361, 0.1304, 0.9568], ["O", 0.7423, 0.9778, 0.4209], ["O", 0.8629, 0.188, 0.4088], ["O", 0.3843, 0.7626, 0.5179], ["Tm", 0.6194, 0.3618, 0.6744], ["Tm", 0.604, 0.0441, 0.0917], ["Tm", 0.6715, 0.7102, 0.0375], ["O", 0.9449, 0.0439, 0.6044], ["O", 0.6784, 0.1836, 0.7595], ["O", 0.0914, 0.9449, 0.0595], ["O", 0.0843, 0.5977, 0.3304], ["B", 0.6346, 0.7729, 0.2666], ["O", 0.0103, 0.3373, 0.3863], ["O", 0.0247, 0.4048, 0.6371], ["O", 0.0645, 0.7059, 0.7304], ["Tm", 0.3128, 0.6159, 0.0243], ["Tm", 0.6358, 0.8487, 0.7459], ["O", 0.3787, 0.3588, 0.9888], ["O", 0.4508, 0.4625, 0.61], ["Tm", 0.8979, 0.2629, 0.9624], ["O", 0.6979, 0.2312, 0.9728], ["B", 0.11, 0.698, 0.6137], ["O", 0.1987, 0.1254, 0.1002], ["O", 0.2487, 0.9271, 0.3816], ["B", 0.1048, 0.0694, 0.0375], ["O", 0.2296, 0.2802, 0.8573], ["O", 0.0144, 0.9559, 0.7824], ["Tm", 0.4944, 0.223, 0.344], ["O", 0.8125, 0.9941, 0.0776], ["O", 0.6071, 0.4453, 0.8536], ["O", 0.4869, 0.2013, 0.142], ["O", 0.0473, 0.1187, 0.3338], ["O", 0.2724, 0.9727, 0.6616], ["O", 0.3334, 0.7775, 0.1838], ["B", 0.7971, 0.9023, 0.9972], ["O", 0.5101, 0.5665, 0.0013], ["O", 0.6907, 0.5146, 0.5458], ["O", 0.3633, 0.1543, 0.484], ["O", 0.0007, 0.5357, 0.1398], ["O", 0.8132, 0.5306, 0.3026], ["B", 0.9387, 0.3241, 0.6748], ["Tm", 0.5049, 0.6172, 0.4999], ["B", 0.3183, 0.9657, 0.7731], ["Tm", 0.0827, 0.9782, 0.4763], ["O", 0.2606, 0.7778, 0.9113], ["O", 0.2754, 0.4957, 0.8609], ["B", 0.019, 0.533, 0.0152], ["Tm", 0.0546, 0.8134, 0.9076], ["O", 0.1032, 0.7836, 0.5252], ["B", 0.3785, 0.4444, 0.3202], ["O", 0.5613, 0.8276, 0.1711], ["B", 0.3921, 0.3578, 0.6408], ["O", 0.1588, 0.157, 0.5639], ["O", 0.2692, 0.031, 0.8652], ["O", 0.5901, 0.9723, 0.5722], ["B", 0.1029, 0.5559, 0.2116], ["Tm", 0.2347, 0.9588, 0.195], ["O", 0.9838, 0.8821, 0.3314], ["B", 0.9827, 0.2168, 0.3761], ["O", 0.4873, 0.431, 0.26], ["O", 0.4463, 0.2758, 0.7111], ["Tm", 0.9039, 0.7062, 0.3523], ["O", 0.9772, 0.4438, 0.9401], ["O", 0.2152, 0.5405, 0.1677], ["O", 0.754, 0.7726, 0.2287], ["O", 0.8003, 0.9439, 0.7215], ["Tm", 0.3585, 0.1624, 0.9891], ["O", 0.6248, 0.6662, 0.8497], ["O", 0.3464, 0.5505, 0.3838], ["O", 0.5367, 0.1069, 0.9105], ["B", 0.6224, 0.9807, 0.4457], ["Tm", 0.798, 0.3803, 0.4353], ["B", 0.2955, 0.3771, 0.897], ["O", 0.8828, 0.2271, 0.1555], ["O", 0.8274, 0.3154, 0.6197], ["O", 0.3095, 0.3444, 0.3432], ["Tm", 0.8694, 0.0259, 0.2684], ["O", 0.9599, 0.2492, 0.7723], ["O", 0.7208, 0.3548, 0.2288], ["O", 0.0875, 0.6228, 0.9626], ["Tm", 0.1225, 0.134, 0.7643]]}, "structure_after_r2scan": {"lattice_angstrom": [[10.835, 0.166, 0.32], [0.166, 11.008, -0.129], [0.32, -0.129, 11.001]], "sites_fractional": [["Tm", 0.1602, 0.4377, 0.4595], ["O", 0.2726, 0.322, 0.5901], ["O", 0.8474, 0.661, 0.5131], ["Tm", 0.5592, 0.3785, 0.0675], ["B", 0.9227, 0.976, 0.7148], ["Tm", 0.2386, 0.727, 0.4007], ["O", 0.6722, 0.8862, 0.9532], ["B", 0.4132, 0.8409, 0.1273], ["B", 0.2683, 0.2018, 0.5347], ["O", 0.1681, 0.5979, 0.5832], ["B", 0.5781, 0.557, 0.8882], ["O", 0.3937, 0.9711, 0.1252], ["Tm", 0.4054, 0.953, 0.5018], ["B", 0.6398, 0.1725, 0.8787], ["B", 0.7557, 0.4745, 0.2074], ["B", 0.773, 0.2327, 0.2004], ["O", 0.6456, 0.2619, 0.4849], ["Tm", 0.759, 0.1129, 0.5781], ["B", 0.3736, 0.822, 0.9012], ["O", 0.7003, 0.1414, 0.237], ["O", 0.427, 0.8848, 0.8018], ["O", 0.552, 0.0009, 0.3586], ["O", 0.723, 0.5147, 0.0992], ["Tm", 0.1035, 0.5138, 0.7789], ["O", 0.8644, 0.7907, 0.9779], ["O", 0.6463, 0.7117, 0.6093], ["B", 0.7354, 0.6303, 0.5596], ["O", 0.579, 0.7206, 0.3652], ["O", 0.443, 0.7929, 0.9967], ["O", 0.0345, 0.1384, 0.9487], ["O", 0.7651, 0.9671, 0.4134], ["O", 0.878, 0.1769, 0.4031], ["O", 0.3728, 0.7645, 0.5269], ["Tm", 0.6175, 0.3599, 0.6722], ["Tm", 0.5951, 0.032, 0.1074], ["Tm", 0.666, 0.7039, 0.0379], ["O", 0.9436, 0.0541, 0.6188], ["O", 0.6778, 0.1805, 0.7587], ["O", 0.0674, 0.9578, 0.0633], ["O", 0.0834, 0.5936, 0.3377], ["B", 0.6206, 0.7718, 0.266], ["O", 0.0217, 0.3286, 0.3757], ["O", 0.0197, 0.4189, 0.624], ["O", 0.0501, 0.6994, 0.7408], ["Tm", 0.3054, 0.6209, 0.0219], ["Tm", 0.6389, 0.8461, 0.7498], ["O", 0.3844, 0.3565, 0.985], ["O", 0.445, 0.4549, 0.6022], ["Tm", 0.8989, 0.2787, 0.9605], ["O", 0.7006, 0.2397, 0.9683], ["B", 0.0991, 0.7013, 0.6226], ["O", 0.1842, 0.1292, 0.0992], ["O", 0.2497, 0.9273, 0.3907], ["B", 0.0939, 0.0777, 0.0347], ["O", 0.2302, 0.2814, 0.8642], ["O", 0.023, 0.9587, 0.7825], ["Tm", 0.5065, 0.2297, 0.3438], ["O", 0.8041, 0.9881, 0.0742], ["O", 0.6118, 0.4436, 0.851], ["O", 0.4866, 0.2015, 0.1472], ["O", 0.0665, 0.1074, 0.3189], ["O", 0.2992, 0.0032, 0.6694], ["O", 0.3088, 0.7775, 0.1801], ["B", 0.7905, 0.8935, 0.9963], ["O", 0.5086, 0.5683, 0.0024], ["O", 0.6924, 0.5116, 0.5471], ["O", 0.3695, 0.1523, 0.4736], ["O", 0.9963, 0.5621, 0.1495], ["O", 0.8039, 0.5281, 0.3028], ["B", 0.9422, 0.3326, 0.6691], ["Tm", 0.4973, 0.6179, 0.5054], ["B", 0.3336, 0.976, 0.7795], ["Tm", 0.0727, 0.9788, 0.478], ["O", 0.2598, 0.7782, 0.9001], ["O", 0.2809, 0.4929, 0.858], ["B", 0.0188, 0.5496, 0.0236], ["Tm", 0.0541, 0.818, 0.9088], ["O", 0.0908, 0.7946, 0.5439], ["B", 0.3838, 0.4479, 0.3222], ["O", 0.543, 0.8162, 0.1733], ["B", 0.3878, 0.3515, 0.6378], ["O", 0.157, 0.1513, 0.5543], ["O", 0.2732, 0.0307, 0.8778], ["O", 0.6014, 0.9711, 0.565], ["B", 0.1033, 0.5572, 0.2162], ["Tm", 0.2015, 0.9662, 0.209], ["O", 0.0069, 0.8727, 0.3127], ["B", 0.9976, 0.2083, 0.3646], ["O", 0.4968, 0.4327, 0.2609], ["O", 0.4435, 0.2748, 0.7098], ["Tm", 0.8961, 0.7043, 0.335], ["O", 0.9755, 0.4608, 0.9512], ["O", 0.2135, 0.5272, 0.1627], ["O", 0.7428, 0.7719, 0.2217], ["O", 0.8074, 0.9339, 0.7304], ["Tm", 0.3555, 0.1629, 0.0019], ["O", 0.6273, 0.6631, 0.8476], ["O", 0.345, 0.5558, 0.383], ["O", 0.5447, 0.1028, 0.9219], ["B", 0.6409, 0.9723, 0.4388], ["Tm", 0.8088, 0.3754, 0.4324], ["B", 0.3005, 0.3759, 0.897], ["O", 0.8882, 0.2164, 0.1496], ["O", 0.8327, 0.3108, 0.618], ["O", 0.3175, 0.3475, 0.3473], ["Tm", 0.8822, 0.0207, 0.2499], ["O", 0.9744, 0.2734, 0.7716], ["O", 0.7235, 0.3494, 0.2312], ["O", 0.096, 0.63, 0.9687], ["Tm", 0.1348, 0.1365, 0.7647]]}, "run_times": ["r²SCAN and HSE06 on the channel's crystal in our DFT code (4 atoms): 11 s on 16 vCPUs (Intel Xeon).", "melt, quench and vibrations of the glass with PET-MAD, 6 runs (110 atoms): 1,447 to 2,064 s each on 4 vCPUs (AMD EPYC, Intel Xeon).", "r²SCAN relaxation of the glass in our DFT code, 6 runs (110 atoms): 179 to 534 s each on 16 vCPUs (AMD EPYC).", "levels of the glass in our DFT code, once with HSE06 and twice with dielectric-dependent PBE0, 6 runs (110 atoms): 210 to 608 s each on 16 vCPUs (AMD EPYC, Intel Xeon).", "melt and quench of the insulator on the channel with PET-MAD, 10 runs (297 atoms): 772 to 1,518 s each on 16 vCPUs (AMD EPYC, Intel Xeon).", "r²SCAN relaxation of the stack in our DFT code, 10 runs (387 atoms): 386 to 984 s each on 16 vCPUs (AMD EPYC, Intel Xeon)."]}